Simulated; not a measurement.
{"formula": "Ni5Ir2Ga", "space_group": "Fmmm", "property": "electric field gradients and quadrupole couplings", "method": {"name": "r²SCAN", "program": "our DFT code", "known_error": "These runs use our DFT code's usual PAW data, as the ground state did."}, "notes": ["The gradients are for atoms at rest. Vzz is the tensor's principal value of largest size. A coupling is the size of eQVzz/h, for the isotope's tabulated quadrupole moment Q (Stone, IAEA, INDC(NDS)-0833, 2021). A site's number counts its element's sites in the structure's order.", "Spin–orbit coupling is left out, which can move the gradients at and beside Ir. In our tests it moved some heavy elements' by next to nothing, and Bi's in Bi₂Se₃ by over half.", "The gradients are those of the magnetic state, whose order, uneven filling of the orbitals or slight distortion can give a site a gradient or an asymmetry that the structure's symmetry forbids. Where it makes a site's atoms differ, the largest is given. An NQR line leaves out the hyperfine field of that order, which would split it.", "The remaining notes are on the crystal's structure and ground state.", "r²SCAN can give a metal moments that are too large, or that the real one lacks, and can choose the wrong order."], "caution": "Some of these results are doubtful; see the notes after them.", "structure": {"cell": {"a": 5.2, "b": 7.241, "c": 10.189}, "sites": [["Ni", "4a", 0, 0, 0], ["Ni", "16j", 0.25, 0.25, 0.124], ["Ir", "8i", 0, 0, 0.2451], ["Ga", "4b", 0, 0, 0.5]], "relaxed_in": "r²SCAN", "starting_structure": "a calculated one from the Alexandria database"}, "values": {"sites": {"Ni1": {"Vzz_1e21_V_per_m2": -1.67, "asymmetry": 0.2, "isotope": "61Ni", "quadrupole_coupling_size_MHz": 6.55, "highest_NQR_line_MHz": 3.3}, "Ni2": {"Vzz_1e21_V_per_m2": -1.72, "asymmetry": 0.77, "isotope": "61Ni", "quadrupole_coupling_size_MHz": 6.72, "highest_NQR_line_MHz": 3.68}, "Ir": {"Vzz_1e21_V_per_m2": -8.04, "asymmetry": 0.64, "Vzz_axis": "along a (towards a neighbouring Ir)", "isotope": "191Ir", "quadrupole_coupling_size_MHz": 159, "highest_NQR_line_MHz": 84.4}, "Ga": {"Vzz_1e21_V_per_m2": -3.14, "asymmetry": 0.72, "isotope": "69Ga", "quadrupole_coupling_size_MHz": 13.0, "highest_NQR_line_MHz": 7.03}}}, "ground_state": {"method": "r²SCAN", "program": "our DFT code", "energy_above_hull_meV_per_atom": 63, "magnetic_order": "ferromagnetic"}, "notes_on_the_results": {"notes": ["By Löwdin's projections in our DFT code, Ir's d orbitals hold 8.04 electrons, and dxy + dx²−y² − (dxz + dyz)/2 − dz² is +0.11, with z along the axis of Vzz. These counts move charge from anions to cations, so they compare only between sites with like neighbours, and to about 0.03 electron. A positive imbalance makes Vzz more positive, but uneven p orbitals, which aren't counted, often outweigh it.", "The gradient at Ir is less sure than the known error says.", "The gradient at Ni1 and Ni2 is less sure than the known error says. In our repeats of gradients over 0.3 × 10²¹ V/m² that passed our other checks, our DFT code's and VASP's sizes differed by over a quarter at 17 of 48 sites of Ni, against 4% of the sites of most other elements.", "At Ni1, Ni2 and Ga, a coarser mesh of k-points may change the gradient by up to a quarter, or by 0.04 × 10²¹ V/m² where it is small."]}, "run_times": {"this_property": ["Our DFT code, r²SCAN single point with electric field gradients (8 atoms, 4,096 k-points, spin-polarised): 2.7 min on 16 vCPUs (Intel Xeon).", "Our DFT code, r²SCAN single point with electric field gradients on a coarser k-mesh as a check (8 atoms, 2,000 k-points, spin-polarised): 60 s on 16 vCPUs (Intel Xeon).", "Our DFT code, r²SCAN single point (8 atoms, 1,024 k-points, spin-polarised): 59 s on 16 vCPUs (AMD EPYC).", "Together these used 75 vCPU-minutes."]}}